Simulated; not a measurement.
{"formula": "BiCrI6", "space_group": "C2", "property": "band gap", "method": {"name": "HSE06, without phonons or spin–orbit coupling, but for the values that name the coupling", "program": "dft", "known_error": "In our tests on 44 magnetic insulators of 3d metals, HSE06 missed the measured gap, mostly an edge of absorption, by 0.7 eV on average, and was usually too wide."}, "notes": ["The least direct gap is taken within one spin.", "HSE06's band edges were sought on its k-mesh, at points where the ground state's bands lie at or near their edges, and where its own levels pointed to a narrower gap. So a place that symmetry doesn't fix is usually taken from those bands, and is only rough.", "That is with the moments along c, and is only an estimate, since a magnet's band edges may be other states in the two methods.", "Coordinates of k are in the reciprocal axes of the conventional cell.", "The remaining notes are on the crystal's structure and ground state.", "r²SCAN+U+rVV10 can choose the wrong magnetic order, or give one to a crystal that really has none."], "values": {"band_gap_eV": 1.75, "gap_type": "indirect", "valence_top_at": "near k = (0.17, 0.17, 0.21)", "conduction_bottom_at": "zone-boundary point k = (0, 1, 0.5)", "least_direct_gap_eV": 1.93, "least_direct_gap_at": "near k = (0.17, 0.42, 0.22)", "band_gap_with_spin_orbit_eV": 1.58, "sizes_of_the_largest_moments_within_atomic_spheres_μB": {"Cr": 3.19}}, "structure": {"cell": {"a": 7.299, "b": 12.67, "c": 7.187, "beta": 109.39}, "sites": [["Bi", "2a", 0, 0, 0], ["Cr", "2a", 0, 0.6671, 0], ["I", "4c", 0.2343, 0.817, 0.2489], ["I", "4c", 0.2266, 0.6705, 0.7603], ["I", "4c", 0.2272, 0.5143, 0.2459]], "relaxed_in": "r²SCAN+U+rVV10 (U = 1 eV on Cr)", "starting_structure": "a calculated one from the Open Quantum Materials Database"}, "ground_state": {"method": "r²SCAN+U+rVV10", "program": "dft", "energy_above_hull_meV_per_atom": 24, "band_gap_eV": 1.14, "band_gap_with_spin_orbit_eV": 0.96, "magnetic_order": "ferromagnetic"}, "notes_on_the_results": {"notes": ["Both edges belong to the majority spin.", "The gap with spin–orbit coupling is HSE06's, less the 0.17 eV that the coupling takes from the gap in r²SCAN+U+rVV10 on this structure."]}, "run_times": {"this_property": ["HSE06 single point with band energies (8 atoms, 3×3×3 k-mesh, bands at 8 k-points, spin-polarised): 71 s on 16 vCPUs (Intel Xeon)."]}}